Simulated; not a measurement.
{"formula": "Al3(PO4)2F3·7H2O", "space_group": "P-1", "property": "orbital make-up of the electronic states", "method": {"name": "r²SCAN+rVV10, with Löwdin's projections of the states", "program": "our DFT code", "known_error": "In our tests on 61 crystals, our DFT code and VASP agreed within 0.05 eV on a centre and 1 point on a share nine times in ten, but another choice of orbitals often changes a share by 10 to 60% of itself, and typically moves a centre by 0.1 eV, or by 0.3 for an early metal's d and 0.7 for a metal's p."}, "notes": ["Our DFT code projects the states on free atoms' orbitals, made orthogonal by Löwdin's method, and our own script averages over energy, so counts and shares are approximate.", "A shell's centre is the mean energy of the middle 80% of its filled states, over all its element's atoms, and its marks are the means around their 10% and 90% points. Its count includes its share of the bonds, so a formally empty shell has one too.", "What a shell has below the lowest energy that is counted, as in the 2s bands of N, O and F, is left out, so its count can be short.", "Energies are from the valence-band top, and states are counted down to −12 eV. A shell may have gaps between its marks, so its centre is a mean and needn't be a level. Weight in a distant band can pull a mark far out, and the centre too.", "The shares of the highest filled and the lowest empty state are means over any states that are degenerate with them. Those within 0.3 eV can differ, since a flatter band nearby can outweigh that state.", "The remaining notes are on the crystal's structure and ground state.", "The gap in r²SCAN+rVV10 is typically 20 to 30% too narrow, by our tests."], "caution": "Some of these results are doubtful; see the notes after them.", "structure": {"cell": {"a": 6.973, "b": 9.216, "c": 10.093, "alpha": 95.82, "beta": 98, "gamma": 100.45}, "sites": [["Al", "2i", 0.1204, 0.1856, 0.3503], ["Al", "2i", 0.206, 0.7266, 0.125], ["Al", "2i", 0.3217, 0.0545, 0.7948], ["H", "2i", 0.1215, 0.4095, 0.0206], ["H", "2i", 0.1388, 0.2515, 0.9513], ["H", "2i", 0.1597, 0.4602, 0.41], ["H", "2i", 0.1449, 0.4356, 0.2523], ["H", "2i", 0.1874, 0.6581, 0.5474], ["H", "2i", 0.2988, 0.6043, 0.8995], ["H", "2i", 0.2957, 0.3812, 0.7832], ["H", "2i", 0.2952, 0.5527, 0.6352], ["H", "2i", 0.3105, 0.9952, 0.5354], ["H", "2i", 0.3238, 0.779, 0.907], ["H", "2i", 0.3679, 0.2534, 0.57], ["H", "2i", 0.4744, 0.9185, 0.6112], ["H", "2i", 0.5019, 0.3222, 0.4652], ["H", "2i", 0.4907, 0.5253, 0.19], ["P", "2i", 0.0349, 0.8358, 0.3722], ["P", "2i", 0.3042, 0.0713, 0.1021], ["O", "2i", 0.0159, 0.7763, 0.5076], ["O", "2i", 0.0695, 0.3367, 0.9402], ["O", "2i", 0.1015, 0.3884, 0.3286], ["O", "2i", 0.1484, 0.999, 0.3997], ["O", "2i", 0.151, 0.7391, 0.2984], ["O", "2i", 0.1843, 0.9161, 0.1001], ["O", "2i", 0.1747, 0.1735, 0.705], ["O", "2i", 0.2533, 0.1842, 0.2066], ["O", "2i", 0.2574, 0.6913, 0.9436], ["O", "2i", 0.2664, 0.1241, 0.9622], ["O", "2i", 0.2816, 0.5904, 0.5473], ["O", "2i", 0.3731, 0.2581, 0.4749], ["O", "2i", 0.3712, 0.4817, 0.7858], ["O", "2i", 0.4002, 0.9969, 0.6213], ["O", "2i", 0.4723, 0.9277, 0.8635], ["F", "2i", 0.1126, 0.8962, 0.7599], ["F", "2i", 0.2367, 0.5362, 0.1387], ["F", "2i", 0.4714, 0.7858, 0.1863]], "relaxed_in": "r²SCAN+rVV10", "starting_structure": "a measured one, of the deuterated compound, from the Crystallography Open Database"}, "values": {"filled_shells": {"Al 3p": {"electrons_per_atom": 0.7, "centre_eV": -5.14, "lower_mark_eV": -7.5, "upper_mark_eV": -2.5}, "H 1s": {"electrons_per_atom": 0.4, "centre_eV": -7.01, "lower_mark_eV": -8.0, "upper_mark_eV": -4.4}, "P 3p": {"electrons_per_atom": 1.1, "centre_eV": -4.98, "lower_mark_eV": -6.8, "upper_mark_eV": -2.4}, "O 2p": {"electrons_per_atom": 5.1, "centre_eV": -3.33, "lower_mark_eV": -7.5, "upper_mark_eV": -0.6}, "F 2p": {"electrons_per_atom": 5.7, "centre_eV": -3.73, "lower_mark_eV": -6.1, "upper_mark_eV": -2.1}}, "shares_within_0.3_eV_of_the_valence_band_top_percent": {"O 2p": 97, "F 2p": 1, "the rest": 1}, "shares_within_0.3_eV_of_the_conduction_band_bottom_percent": {"H 1s": 47, "O 2p": 3, "Al 3p": 3, "the rest": 47}, "shares_of_the_highest_filled_state_percent": {"O 2p": 97, "F 2p": 2, "the rest": 1}, "shares_of_the_lowest_empty_state_percent": {"H 1s": 48, "O 2p": 2, "Al 3p": 1, "the rest": 49}}, "ground_state": {"method": "r²SCAN+rVV10", "program": "our DFT code", "energy_above_hull_meV_per_atom": 1, "magnetic_order": "none"}, "notes_on_the_results": {"notes": ["The rest of the states lies in shells that aren't named, such as most elements' outer s, or in no orbital, as between the atoms. At the conduction-band bottom it is so large that the named shells are a poor description."]}, "run_times": {"this_property": ["Our DFT code, r²SCAN+rVV10 single point with density of states (74 atoms, 36 k-points, 336-point k-mesh for the density of states): 3.1 min on 16 vCPUs (AMD EPYC)."]}}